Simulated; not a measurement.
{"formula": "VRhIr2", "space_group": "Cmcm", "property": "Bader charges", "method": {"name": "r²SCAN, with Bader's analysis of the density", "program": "our DFT code", "known_error": "In our tests on over 100 crystals, our DFT code's and VASP's mean charges of an element differed by 0.01 e in the median, and by about 0.3 e at most, in perchlorates, where our DFT code's match a calculation with all the electrons."}, "notes": ["A Bader charge is not an oxidation state: in a salt it's usually smaller, and in an alloy it also counts how the atoms share the space.", "Our own script averages the atoms' charges, and gives any maximum of the density on a bond between two like atoms of a non-metal or metalloid to those atoms.", "Electrons between the atoms, as in an electride, count as an atom's unless the density has a maximum there.", "The values leave out spin–orbit coupling."], "structure": {"cell": {"a": 5.424, "b": 9.337, "c": 4.313}, "sites": [["V", "4c", 0, 0.1652, 0.25], ["Rh", "4c", 0, 0.6674, 0.25], ["Ir", "8g", 0.2495, 0.9161, 0.25]], "relaxed_in": "r²SCAN", "starting_structure": "a calculated one from the Open Quantum Materials Database"}, "values": {"mean_charges_e": {"V": 1.36, "Rh": -0.26, "Ir": -0.55}, "mean_basin_volumes_Å3": {"V": 8.6, "Rh": 13.9, "Ir": 16.0}}, "ground_state": {"method": "r²SCAN", "program": "our DFT code", "energy_above_hull_meV_per_atom": 0, "magnetic_order": "none"}, "run_times": {"this_property": ["Our DFT code, r²SCAN single point with Bader charges (8 atoms, 864 k-points): 67 s on 4 vCPUs (Intel Xeon)."]}}